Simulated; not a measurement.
{"formula": "BaVS3", "space_group": "P6_3/mmc", "property": "phonon-limited electrical resistivity", "method": {"name": "An attempt at harmonic phonons and their coupling to each spin's electrons by linear response in PBEsol, without spin–orbit coupling", "program": "dft", "known_error": "It leaves out magnons and disorder of the spins, and in our tests it gave 0.24 to 0.79 times the measured resistivities of seven magnets that are ordered at 300 K, and Fe's current a polarisation of 21%, against 77% measured in a film (arXiv:2412.20531)."}, "notes": ["It's in PBEsol since we don't run r²SCAN's linear response on magnets.", "The remaining notes are on the crystal's structure and ground state.", "A real form can lie above another if it is made at high pressure or temperature. DFT can also misrank two forms, as r²SCAN puts rutile above anatase, and hcp Co above bcc.", "Without a U, r²SCAN can turn an insulating sulfide or selenide with moments into a metal, as r²SCAN did GaV₄S₈ in our tests, though most such metals had no gap in HSE06 either.", "r²SCAN can give a metal moments that are too large, or that the real one lacks, and can choose the wrong order."], "caution": "Some of these results are doubtful; see the notes after them.", "values": {"resistivity_300K_microohm_cm": null}, "structure": {"cell": {"a": 6.7, "c": 5.769}, "sites": [["Ba", "2c", "1/3", "2/3", 0.25], ["V", "2a", 0, 0, 0], ["S", "6h", 0.8374, 0.6748, 0.25]], "relaxed_in": "r²SCAN", "starting_structure": "a measured one from the Crystallography Open Database"}, "measured": ["The measured resistivity is 700 μΩ cm, along c, at room temperature, by four-probe measurement, on a single crystal (Mihály et al., arXiv:cond-mat/9911122, 1999).", "A measured resistivity includes scattering by defects, and in a magnet by spins."], "ground_state": {"method": "r²SCAN", "program": "dft", "energy_above_hull_meV_per_atom": 44, "magnetic_order": "ferromagnetic"}, "notes_on_the_results": {"notes": ["No value is given. PBEsol loses or turns 46% of its moments, so the response would be of another state than the ground state's. Either state may be the real one.", "In PBEsol it has an imaginary harmonic phonon, of 21.4i meV at Γ. In this magnetic order the crystal may distort, or be held by its atoms' own motion, or the functional may be wrong. Over the two modes of that frequency, V has 96% of the atoms' mean square displacement. That displacement is 96% in the plane of a and b. Of the mean square motion between V and its nearest neighbours (S), 25% is along the bonds and the rest across them. The run stops at the first phonon past about 2.5i meV, so any that it hadn't reached may be more strongly imaginary.", "The run wasn't on the structure given, but on the one to which it relaxes again in PBEsol.", "The remaining notes are on the crystal's structure and ground state.", "Another structure of this formula, a measured one (COD 1008375) in space group Cmc2_1, lies 29 meV per atom below the crystal.", "The V ions lie on a symmetry axis and, by a rough count from the net moment, may have their d level partly filled. Uniform strains that split it led to no clearly lower state, but no run started from a Jahn–Teller distortion that alternates from ion to ion. So r²SCAN could have missed a gap that needs such a distortion, or an order of the orbitals or charges."]}, "run_times": {"this_property": ["PBEsol single point, 2 runs (10 atoms, spin-polarised): 8 s (4×4×4 k-mesh) and 18 s (576 k-points) on 4 vCPUs (AMD EPYC).", "PBEsol relaxation (10 atoms, 252 k-points, spin-polarised, 6 steps): 10 s on 16 vCPUs (AMD EPYC).", "PBEsol DFPT electron–phonon coupling with its ground state and Boltzmann resistivity, stopped early after an imaginary phonon (10 atoms, 6×6×6 k-mesh, 2×2×2 q-mesh, spin-polarised): 58 s on 60 vCPUs (AMD EPYC).", "Together these used 62 vCPU-minutes."]}}